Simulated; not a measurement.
{"step": "MoO2I2* + B* → MoO2I* + BI*", "face": "Mo(111)", "about": "Part of a network of reactions for the thermal atomic layer deposition of Mo on itself. The slab was cut from the crystal at rev-vdW-DF2's lattice (a = 3.149 Å), and is 9.7 Å thick, with its lowest 50% of atoms held. In rev-vdW-DF2 its surface energy is 8% above that of the lowest face that was tried, (110). In rev-vdW-DF2's tests of this slab with Cl, CO and an adatom, a finer k-mesh than the energies' moved an energy of adsorption by up to 0.03 eV (1.5%), a wider cell (where the site was the same) by 0.010 eV (0.6%), and more held layers by 0.06 eV (3.7%), where the percentages are of those energies' mean size.", "method": "Plane-wave PAW DFT in our DFT code. rev-vdW-DF2 made the structures and vibrations, from starts that learned potentials proposed, and r²SCAN+rVV10, optB88-vdW and RPBE are single points on those structures. optB88-vdW is close kin to rev-vdW-DF2, so their agreement shows little, and RPBE has no dispersion, so it binds large fragments too weakly. A star marks what is adsorbed. Each fragment is alone in its cell on a clean face, where a film that grows is crowded and rough. Energies are electronic, with no zero-point energy unless they say so. The slab is Mo84, with its lowest 42 atoms held, in a cell of 1.20 nm² by 25 Å, with a dipole correction. Its k-mesh is 2×2 shifted for structures and 3×3 shifted for energies, which are extrapolated from a Gaussian smearing of 0.2 eV. Each energy had a search for lower electronic states. rev-vdW-DF2's also tested for a magnet, and the other methods have spin only where it found one. Reactants and products are each at their lowest found, and apart, from runs that aren't among those timed here. For a metal complex that any cycle doses, a whole silane, H2, O2, O3 and N2O, that is only among the forms in which it lands from the gas.", "search": "The learned potential PET-MAD began 36 scans and 80 guesses with the bonds half made, and refined the lowest.", "known_errors": ["Against 9 binding energies of H, O and small molecules on Ru, Rh and Ir, derived from measurements, the mean absolute error was 0.33 eV (29% of the mean size) in rev-vdW-DF2, 0.49 (43%) in r²SCAN+rVV10, 0.33 (29%) in optB88-vdW and 0.29 (25%) in RPBE. In rev-vdW-DF2, all of them were too strong. RPBE's error is mostly that of NH₃ and two alkanes, which it binds too weakly or not at all. In rev-vdW-DF2, 7 differences between them of over 0.2 eV (0.61 on average) were 25% off, and 100% had the right sign. So rev-vdW-DF2 missed our pass mark (0.2 eV and 25%, with differences under 50% off and 85% right in sign). Trends between faces are barely tested. No measured case had a halogen, a precursor or a large ligand, or was on Mo or a compound.", "In all 26 whole reactions that were checked against tabulated enthalpies (of metal halides, carbonyls and RuO₄), all four methods put the way from the gaseous precursor to the film too far uphill, by a mean 1.6 to 1.9 eV a molecule (47% to 57% of the mean size). Their spread doesn't show this error, and how it's shared among the steps is unknown.", "A random 162 steps were searched again on PET-MAD alone, about three times as hard and from another seed. In rev-vdW-DF2 its top was over 0.1 eV lower (about 14% of a typical barrier) in 24, and that much higher in 11. Only 10 of the lower ones were converged saddles that lead to the products, and those were at most 0.5 eV lower.", "As a test of the program alone, VASP made r²SCAN+rVV10 single points on the same structures for 1099 steps of smaller fragments without spin. Its barriers differed from our DFT code's by a mean 0.004 eV (0.6% of their mean size), and by at most 0.03."], "outcome": "Its barrier is unknown, which doesn't show that the step is slow. The search with the potential found no path from these reactants to these products.", "notes": ["BI* has no energy, as it relaxed to B* + I*."], "doubts": ["Some of these results are doubtful; see the notes after them."], "notes_on_the_results": {"doubts": ["MoO2I2* is 0.21 eV higher in rev-vdW-DF2 in the lowest pose found with no bond past the usual limit.", "MoO2I* has a pose 0.33 eV lower in rev-vdW-DF2 that counts as broken, though its Mo–I distance is only 3.57 Å, so its energy depends on where a bond is taken to end."]}, "run_times": ["a search for a fragment's poses with the learned potential PET-MAD (89 atoms): 998 s on 16 vCPUs (AMD EPYC).", "a search for a step's saddles with the learned potential PET-MAD (90 atoms): 2,739 s on 16 vCPUs (AMD EPYC)."]}